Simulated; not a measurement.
{"formula": "C11H8FeN4O7", "space_group": "P-1", "property": "band gap", "method": {"name": "HSE06, without phonons or spin–orbit coupling", "program": "dft", "known_error": "In our tests on 44 magnetic insulators of 3d metals, HSE06 missed the measured gap, mostly an edge of absorption, by 0.7 eV on average, and was usually too wide."}, "notes": ["The least direct gap is taken within one spin.", "HSE06 can hold up moments and open a false gap in a compound that is really a metal, as many with one d electron or a mixed valence are.", "Coordinates of k are in the reciprocal axes of the conventional cell.", "The remaining notes are on the crystal's structure and ground state.", "r²SCAN+rVV10 can choose the wrong magnetic order, or give one to a crystal that really has none."], "caution": "The crystal's structure or ground state is in some doubt; see the notes after the results.", "values": {"band_gap_eV": 1.08, "gap_type": "indirect", "valence_top_at": "zone-boundary point k = (−0.5, 0.5, 0.5)", "conduction_bottom_at": "zone-boundary point k = (0.5, 0, 0)", "least_direct_gap_eV": 1.16, "least_direct_gap_at": "zone-boundary point k = (0.5, −0.5, 0)"}, "structure": {"cell": {"a": 6.767, "b": 10.901, "c": 10.954, "alpha": 108.14, "beta": 98.49, "gamma": 109.23}, "sites": [["Fe", "2i", 0.2138, 0.4133, 0.2178], ["C", "2i", 0.1005, 0.9697, 0.3489], ["C", "2i", 0.2107, 0.7847, 0.0291], ["C", "2i", 0.2112, 0.2064, 0.3665], ["C", "2i", 0.2265, 0.1137, 0.4282], ["C", "2i", 0.3545, 0.1629, 0.5585], ["C", "2i", 0.3806, 0.0746, 0.6313], ["C", "2i", 0.3872, 0.8782, 0.1411], ["C", "2i", 0.3995, 0.6926, 0.2292], ["C", "2i", 0.4639, 0.8334, 0.2372], ["C", "2i", 0.4584, 0.0194, 0.1529], ["C", "2i", 0.4853, 0.3062, 0.6453], ["O", "2i", 0.022, 0.4984, 0.3183], ["O", "2i", 0.2161, 0.6733, 0.5586], ["O", "2i", 0.2114, 0.4399, 0.8595], ["O", "2i", 0.2689, 0.5779, 0.1368], ["O", "2i", 0.289, 0.9454, 0.5873], ["O", "2i", 0.4162, 0.3511, 0.1129], ["O", "2i", 0.4907, 0.5825, 0.372], ["N", "2i", 0.0093, 0.1454, 0.723], ["N", "2i", 0.0606, 0.7125, 0.9371], ["N", "2i", 0.1931, 0.2789, 0.3115], ["N", "2i", 0.4977, 0.8688, 0.848], ["H", "2i", 0.0623, 0.4715, 0.7388], ["H", "2i", 0.094, 0.5749, 0.4115], ["H", "2i", 0.1547, 0.6367, 0.621], ["H", "2i", 0.1574, 0.3372, 0.8273], ["H", "2i", 0.2402, 0.7722, 0.5886], ["H", "2i", 0.1951, 0.4742, 0.9491], ["H", "2i", 0.4593, 0.2794, 0.1312], ["H", "2i", 0.4501, 0.5682, 0.874]], "relaxed_in": "r²SCAN+rVV10", "starting_structure": "a measured one from the Crystallography Open Database"}, "ground_state": {"method": "r²SCAN+rVV10", "program": "dft", "energy_above_hull_meV_per_atom": 290, "band_gap_eV": 0.08, "magnetic_order": "ferromagnetic", "kind_of_order_is_decided_in_this_method": false}, "notes_on_the_results": {"notes": ["Both edges belong to the minority spin.", "The remaining notes are on the crystal's structure and ground state.", "Its volume ends 5% smaller than in the measured structure from which it began. The calculation leaves out thermal and zero-point expansion.", "The magnetic order is undecided, since the lowest states are too close to rank with confidence."]}, "run_times": {"this_property": ["HSE06 single point with band energies (62 atoms, 12 k-points, bands at 12 k-points, spin-polarised): 1.7 min on 32 vCPUs (AMD EPYC)."]}}